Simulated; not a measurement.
{"formula": "ScIr2", "space_group": "Fd-3m", "property": "electron–phonon coupling and superconductivity", "method": {"name": "An attempt at harmonic phonons and their coupling to the electrons by linear response in PBEsol, with spin–orbit coupling", "program": "dft", "known_error": "In our tests on 11 heavy superconductors it gave 0.4 to 3.4 times the measured transition temperatures, and typically 0.8 times."}, "notes": ["The second relaxation has no spin–orbit coupling.", "It's in PBEsol since we don't run r²SCAN's linear response with spin–orbit coupling.", "The remaining notes are on the crystal's structure and ground state.", "A real form can lie above another if it is made at high pressure or temperature. DFT can also misrank two forms, as r²SCAN puts rutile above anatase, and hcp Co above bcc."], "caution": "The crystal's structure or ground state is in some doubt; see the notes after the results.", "structure": {"origin_choice": 2, "cell": {"a": 7.359}, "sites": [["Sc", "8a", 0.125, 0.125, 0.125], ["Ir", "16d", 0.5, 0.5, 0.5]], "relaxed_in": "r²SCAN", "starting_structure": "a measured one from the Crystallography Open Database"}, "values": {"electron_phonon_coupling_lambda": null, "superconducting_temperature_K": null}, "measured": ["The measured superconducting critical temperature is 2.07 K, though another report gives 1.03 K (quoted by Górnicka et al., Scientific Reports, 2023)."], "ground_state": {"method": "r²SCAN", "program": "dft", "energy_above_hull_meV_per_atom": 37, "magnetic_order": "none"}, "notes_on_the_results": {"notes": ["No value is given. In PBEsol it has an imaginary harmonic phonon, of 4.4i meV at Γ. The crystal may distort, or be held by its atoms' own motion, or the functional may be wrong. A mode this small can also come from too few k-points. Over the three modes of that frequency, Ir has 100% of the atoms' mean square displacement. Of the mean square motion between Ir and its nearest neighbours (Ir), nearly all is across the bonds. For the linear response, the crystal was first relaxed again in PBEsol, where its volume is 1.4% smaller.", "The remaining notes are on the crystal's structure and ground state.", "The crystal lies 37 meV per atom above another structure of this formula, one from OQMD in space group P6_3/mmc."]}, "run_times": {"this_property": ["PBEsol single point, 2 runs (6 atoms): 4 s (1,024 k-points) and 5 s (5×5×5 k-mesh) on 4 vCPUs (Intel Xeon).", "PBEsol relaxation (6 atoms, 7×7×7 k-mesh, 5 steps): 8 s on 4 vCPUs (Intel Xeon).", "PBEsol+SOC DFPT electron–phonon coupling with its ground state, Boltzmann resistivity and Eliashberg equations, stopped early after an imaginary phonon (6 atoms, 432 k-points, 16-point q-mesh): 4.2 min on 60 vCPUs (Intel Xeon).", "Together these used 4.2 vCPU-hours."]}}